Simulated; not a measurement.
{"fragment": "CCHCHC", "formula": "C4H2", "face": "W(110)", "about": "Part of a network of reactions for the thermal atomic layer deposition of W on itself. The slab was cut from the crystal at rev-vdW-DF2's lattice (a = 3.172 Å), and is 6.7 Å thick, with its lowest 50% of atoms held. In rev-vdW-DF2's tests of this slab with Cl, CO and an adatom, a finer k-mesh than the energies' moved an energy of adsorption by up to 0.04 eV (2.1%), a wider cell (where the site was the same) by 0.010 eV (0.5%), and more held layers by 0.02 eV (0.8%), where the percentages are of those energies' mean size.", "method": "Plane-wave PAW DFT. rev-vdW-DF2 made the structures and vibrations, from starts that learned potentials proposed, and r²SCAN+rVV10, optB88-vdW and RPBE are single points on those structures. optB88-vdW is close kin to rev-vdW-DF2, so their agreement shows little, and RPBE has no dispersion, so it binds large fragments too weakly. A star marks what is adsorbed. Each fragment is alone in its cell on a clean face, where a film that grows is crowded and rough. Energies are electronic, with no zero-point energy unless they say so. The slab is W64, with its lowest 32 atoms held, in a cell of 1.14 nm² by 22.5 Å, with a dipole correction. Its k-mesh is 3×3 for structures and 3×3 for energies, which are extrapolated from a Gaussian smearing of 0.2 eV. Each energy had a search for lower electronic states. rev-vdW-DF2's also tested for a magnet, and the other methods have spin only where it found one. Free molecules and solids were relaxed in rev-vdW-DF2 too, in cells and meshes of their own, and each method has one cutoff for them and the slab. Atoms count as bonded within 1.22 times the sum of their covalent radii plus 0.1 Å, and hollows of different stacking aren't told apart. Wavenumbers are with the slab held still, so by the reduced mass the stretch of a bond to one of its atoms is too low, by up to about half where that atom is much the lighter.", "search": "The learned potential PET-MAD relaxed 112 starts, which were made by docking it at random sites. It then tried 64 changes to the lowest. Another learned potential relaxed 144 more starts. DFT relaxed 3 of the proposed structures.", "known_errors": ["Against 9 binding energies of H, O and small molecules on Ru, Rh and Ir, derived from measurements, the mean absolute error was 0.33 eV (29% of the mean size) in rev-vdW-DF2, 0.49 (43%) in r²SCAN+rVV10, 0.33 (29%) in optB88-vdW and 0.29 (25%) in RPBE. In rev-vdW-DF2, all of them were too strong. RPBE's error is mostly that of NH₃ and two alkanes, which it binds too weakly or not at all. In rev-vdW-DF2, 7 differences between them of over 0.2 eV (0.61 on average) were 25% off, and 100% had the right sign. So rev-vdW-DF2 missed our pass mark (0.2 eV and 25%, with differences under 50% off and 85% right in sign). Trends between faces are barely tested. No measured case had a halogen, a precursor or a large ligand, or was on Mo or a compound.", "A random 75 early fragments were searched again, about three times as hard and from another seed. In rev-vdW-DF2 that found a state over 0.1 eV lower (3% of a mean formation energy) in 6 of them, by at most 0.8 eV. The larger ones among them had had about 50 to 65 starts on PET-MAD, where later ones have 112."], "first_starts_that_became_something_else_on_PET-MAD": {"2 CHC*": 11, "CHCCHC*": 4}, "formation_energy_eV": {"reaction": "4 CH4(g) → CCHCHC* + 7 H2(g)", "rev-vdW-DF2": 2.58, "r²SCAN+rVV10": 2.81, "optB88-vdW": 2.72, "RPBE": 3.85, "range": "1.27 eV, 42% of their mean size (0.23 eV without RPBE)", "signs": "agree"}, "in_rev-vdW-DF2": {"bonded": "C to 3 W (×2); C to 1 W (×2)", "bonds_to_the_slab_Å": {"C1–W(s)": [2.03, 2.22, 2.3], "C2–W(s)": [2.31], "C4–W(s)": [2.56], "C6–W(s)": [2.08, 2.16, 2.19]}, "own_bonds_Å": {"C1–C2": 1.43, "C2–H3": 1.09, "C2–C4": 1.45, "C4–H5": 1.1, "C4–C6": 1.44}, "bader_charge_e": -1.97, "bader_charges_e": {"C1": -0.9, "C2": -0.14, "H3": 0.06, "C4": -0.13, "H5": 0.05, "C6": -0.91}, "work_function_eV": {"clean": 5.02, "with_it": 4.77}, "d_band_centre_of_the_bonded_atoms_when_clean_eV": 0.0, "largest_move_of_a_slab_atom_Å": 0.13, "wavenumbers_cm-1": "180 225 284 349 416 441 479 515 736 763 831 992 1133 1186 1284 1338 2989 3036", "poses_and_their_eV_above_it_on_the_structures_mesh": [["C to 3 W (×2); C to 1 W (×2)", 0.0], ["C to 4 W (×2); C to 1 W (×2)", 0.08]], "structure_Å": "C1 0.00 0.00 1.39; C2 -0.72 -0.88 2.26; H3 -0.23 -1.47 3.04; C4 -2.16 -0.91 2.16; H5 -2.69 -1.55 2.88; C6 -2.86 0.05 1.34; W(s) 1.21 0.99 0.09; W(s) -0.63 -1.69 0.09; W(s) -1.50 1.05 0.00; W(s) -3.37 -1.61 0.01; W(s) -4.26 0.99 0.12"}, "run_times": ["a search for a fragment's poses with the learned potential PET-MAD (70 atoms): 406 s on 16 vCPUs (Intel Xeon).", "relaxations with a learned potential, and not DFT (70 atoms): 6 s on one shared H100.", "rev-vdW-DF2 relaxation of a slab, 4 runs (64 to 70 atoms): 78 to 243 s each on 16 vCPUs (Intel Xeon).", "rev-vdW-DF2 single point on a slab, with a search for lower electronic states, 4 runs (64 to 70 atoms): 35 to 833 s each on 16 vCPUs (AMD EPYC, Intel Xeon).", "r²SCAN+rVV10 single point on a slab, with a search for lower electronic states, 2 runs (64 to 70 atoms): 138 to 196 s each on 16 vCPUs (AMD EPYC, Intel Xeon).", "optB88-vdW single point on a slab, with a search for lower electronic states, 2 runs (64 to 70 atoms): 44 to 75 s each on 16 vCPUs (AMD EPYC).", "RPBE single point on a slab, with a search for lower electronic states, 2 runs (64 to 70 atoms): 36 to 63 s each on 16 vCPUs (AMD EPYC, Intel Xeon).", "rev-vdW-DF2 force constants of an adsorbate by finite differences in the DFT code (70 atoms): 1,103 s on 16 vCPUs (AMD EPYC)."]}